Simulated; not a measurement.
{"fragment": "SiHOC(CH3)(CHC(CH3)(O))", "formula": "SiC5H8O2", "face": "CoSi(100)", "about": "Part of a network of reactions for the thermal atomic layer deposition of CoSi on itself. The slab was cut from the crystal at rev-vdW-DF2's lattice (a = 4.419 Å), and is 7.5 Å thick, with its lowest 50% of atoms held and Co and Si outermost. In rev-vdW-DF2 it had the lowest surface energy, by only 1 to 3%, of 29 endings of 6 low-index faces that aren't polar, each in its smallest cell, at chemical potentials midway between those of the film's equilibria with its two neighbouring solids. In rev-vdW-DF2's tests of this slab with Cl, CO and an adatom, a finer k-mesh than the energies' moved an energy of adsorption by up to 0.008 eV (0.5%), a wider cell (where the site was the same) by 0.005 eV (0.3%), and more held layers by 0.01 eV (0.7%), where the percentages are of those energies' mean size. The clean slab has no moment in rev-vdW-DF2, but r²SCAN+rVV10 has a magnetic state that is 20 meV an atom lower, which isn't used.", "method": "Plane-wave PAW DFT. rev-vdW-DF2 made the structures and vibrations, from starts that learned potentials proposed, and r²SCAN+rVV10, optB88-vdW and RPBE are single points on those structures. optB88-vdW is close kin to rev-vdW-DF2, so their agreement shows little, and RPBE has no dispersion, so it binds large fragments too weakly. A star marks what is adsorbed. Each fragment is alone in its cell on a clean face, where a film that grows is crowded and rough. Energies are electronic, with no zero-point energy unless they say so. The slab is Co48Si48, with its lowest 48 atoms held, in a cell of 1.17 nm² by 25 Å, with a dipole correction. Its k-mesh is 2×2 shifted for structures and 3×3 for energies, which are extrapolated from a Gaussian smearing of 0.2 eV. Each energy had a search for lower electronic states. rev-vdW-DF2's also tested for a magnet, and the other methods have spin only where it found one. Free molecules and solids were relaxed in rev-vdW-DF2 too, in cells and meshes of their own, and each method has one cutoff for them and the slab. Atoms count as bonded within 1.22 times the sum of their covalent radii plus 0.1 Å, and hollows of different stacking aren't told apart. Wavenumbers are with the slab held still, so by the reduced mass the stretch of a bond to one of its atoms is too low, by up to about half where that atom is much the lighter.", "search": "The learned potential PET-MAD relaxed 112 starts, which were made by docking it at random sites. It then tried 96 changes to the lowest. Another learned potential relaxed 144 more starts. DFT relaxed 4 of the proposed structures.", "known_errors": ["Against 9 binding energies of H, O and small molecules on Ru, Rh and Ir, derived from measurements, the mean absolute error was 0.33 eV (29% of the mean size) in rev-vdW-DF2, 0.49 (43%) in r²SCAN+rVV10, 0.33 (29%) in optB88-vdW and 0.29 (25%) in RPBE. In rev-vdW-DF2, all of them were too strong. RPBE's error is mostly that of NH₃ and two alkanes, which it binds too weakly or not at all. In rev-vdW-DF2, 7 differences between them of over 0.2 eV (0.61 on average) were 25% off, and 100% had the right sign. So rev-vdW-DF2 missed our pass mark (0.2 eV and 25%, with differences under 50% off and 85% right in sign). Trends between faces are barely tested. No measured case had a halogen, a precursor or a large ligand, or was on Mo or a compound.", "A random 75 early fragments were searched again, about three times as hard and from another seed. In rev-vdW-DF2 that found a state over 0.1 eV lower (3% of a mean formation energy) in 6 of them, by at most 0.8 eV. The larger ones among them had had about 50 to 65 starts on PET-MAD, where later ones have 112."], "first_starts_that_became_something_else_on_PET-MAD": {"cyclo[C(CH3)CHC(CH3)OSiHO]*": 12, "SiOC(CH3)(CHC(CH3)(O))* + H*": 2, "cyclo[C(CH3)(CHC(CH3)(O))OSi]* + H*": 2, "CH3CCHC(CH3)O* + SiH* + O*": 1, "others": 6}, "formation_energy_eV": {"reaction": "5 CH4(g) + 2 H2O(g) + SiH4(g) → SiHOC(CH3)(CHC(CH3)(O))* + 10 H2(g)", "rev-vdW-DF2": 2.7, "r²SCAN+rVV10": 3.12, "optB88-vdW": 2.75, "RPBE": 5.56, "range": "2.86 eV, 81% of their mean size (0.42 eV without RPBE)", "signs": "agree"}, "in_rev-vdW-DF2": {"bonded": "O to 1 Si; C to 1 Co (×2); Si to 2 Co and 3 Si; H to 1 Co", "bonds_to_the_slab_Å": {"O6–Si(s)": [1.81], "C7–Co(s)": [2.12], "C9–Co(s)": [2.08], "Si15–Co(s)": [2.25, 2.4], "Si15–Si(s)": [2.42, 2.73, 2.77], "H16–Co(s)": [1.74]}, "own_bonds_Å": {"C1–C5": 1.48, "C5–O6": 1.31, "C5–C7": 1.41, "C7–C9": 1.45, "C9–C10": 1.51, "C9–O14": 1.41, "O14–Si15": 1.68, "Si15–H16": 1.64}, "bader_charge_e": -0.61, "bader_charges_e": {"C1": 0.0, "C5": 0.67, "O6": -1.29, "C7": -0.11, "C9": 0.4, "C10": 0.03, "O14": -1.33, "Si15": 1.36}, "work_function_eV": {"clean": 4.79, "with_it": 4.28}, "d_band_centre_of_the_bonded_atoms_when_clean_eV": -1.15, "largest_move_of_a_slab_atom_Å": 0.22, "poses_and_their_eV_above_it_on_the_structures_mesh": [["O to 1 Si; C to 1 Co (×2); Si to 2 Co and 3 Si; H to 1 Co", 0.0], ["C to 1 Co (×2); O to 1 Si; Si to 2 Co and 3 Si; H to 1 Co", 0.05], ["C to 1 Co (×2); O to 1 Si; Si to 3 Co and 1 Si; H to 1 Co", 0.13]], "structure_Å": "C1 0.00 0.00 2.85; H2 -0.96 0.28 3.31; H3 0.62 -0.58 3.54; H4 -0.27 -0.67 1.97; C5 0.68 1.17 2.27; O6 -0.10 2.07 1.73; C7 2.09 1.23 2.16; H8 2.63 0.39 2.59; C9 2.83 2.48 2.05; C10 4.20 2.53 2.67; H11 4.78 3.37 2.27; H12 4.09 2.68 3.76; H13 4.76 1.60 2.48; O14 2.11 3.65 2.36; Si15 1.65 4.79 1.21; H16 0.13 5.20 1.65; Si(s) 0.34 2.64 0.07; Co(s) 2.60 1.66 0.15; Co(s) 1.93 4.10 -0.91; Si(s) 0.94 6.50 -0.79; Si(s) 3.55 5.83 0.14; Co(s) -0.44 4.88 0.04"}, "run_times": ["a search for a fragment's poses with the learned potential PET-MAD (112 atoms): 1,361 s on 16 vCPUs (AMD EPYC).", "relaxations with a learned potential, and not DFT (112 atoms): 27 s on one shared H100.", "rev-vdW-DF2 relaxation of a slab, 5 runs (96 to 112 atoms): 26 to 182 s each on 16 vCPUs (AMD EPYC).", "rev-vdW-DF2 single point on a slab, with a search for lower electronic states, 3 runs (96 to 112 atoms): 18 to 706 s each on 16 vCPUs (AMD EPYC).", "r²SCAN+rVV10 single point on a slab, with a search for lower electronic states, 2 runs (96 to 112 atoms): 173 to 238 s each on 16 vCPUs (AMD EPYC).", "optB88-vdW single point on a slab, with a search for lower electronic states, 2 runs (96 to 112 atoms): 42 to 93 s each on 16 vCPUs (AMD EPYC).", "RPBE single point on a slab, with a search for lower electronic states, 2 runs (96 to 112 atoms): 36 to 67 s each on 16 vCPUs (AMD EPYC, Intel Xeon).", "rev-vdW-DF2 force constants of an adsorbate by finite differences in the DFT code, 3 runs (112 atoms): 638 to 931 s each on 16 vCPUs (AMD EPYC)."]}